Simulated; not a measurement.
{"formula": "BN", "crystal": "cubic BN", "space_group": "F-43m", "property": "how much a point defect lowers the lattice thermal conductivity", "of": {"defect": "Cu on B's site", "site": "4a (0, 0, 0)", "charge": -1, "unpaired_electrons": 1, "guest's_distance_from_that_site_in_r²SCAN_Å": 0.0, "masses_amu": {"Cu": 63.5, "B": 10.8}, "1e20_per_cm3_as_percent_of_the_atoms": 0.059}, "series": ["Defects on B's site in cubic BN, at a charge of −1, as scatterers of heat", "Cu on B's site in cubic BN, at each charge, as a scatterer of heat", "Cu on B's site in different crystals, at a charge of −1, as a scatterer of heat"], "method": {"programs": "VASP 6.6.1 for the forces, phono3py 4.13 for three-phonon scattering and the Boltzmann equation, FourPhonon 1.3 for four-phonon scattering, and our own scripts for the sum over the three lowest branches, isotope scattering (by Tamura's formula), relaxations, force constants and T-matrix", "steps": ["The defect's spin and starting structure were taken from a separate search of ours in VASP, among several structures. By that search's energies in r²SCAN, set against HSE06's band edges, this is its stable charge for Fermi levels from 2.33 to 3.84 eV above the valence-band top, in a gap of 5.79 eV.", "It was relaxed in r²SCAN in supercells of 64 and 216 sites, and from r²SCAN's structure in HSE06 and in PBEsol in 64, each at that method's own lattice constants, in a uniform background charge, with its spin held. Since one k-point can distort a defect in the small supercell, r²SCAN relaxed it there with 4 symmetric ones, and the force that one alone then leaves was taken out of the other two methods' relaxations. Its distances and stretching constants are given for the large supercell in r²SCAN, and for the small one in the other two. ", "In each of those, force constants were calculated for the guest and its first neighbours, and for any far-moved or spin-bearing atoms and their neighbours, by moves of ±0.02 Å, with symmetry used for equivalent atoms. In r²SCAN's small supercell that was done for the nearest 17 atoms, out to about the second neighbours, and every method takes the outer ones' part from there. HSE06 and PBEsol take the change from the small supercell to the large one from r²SCAN. Further out, to about 7 Å, the change in the force constants comes from the defect's strain and the pure crystal's third-order constants.", "Each phonon's rate of scattering is the T-matrix's, which holds to all orders for one defect in an endless crystal (after Mingo and others, 2010). It's averaged over the defect's orientations, multiplied by the concentration, and added to the phonon's other rates. A rate that is given for a frequency is a weighted mean over the phonons within about 12% of it, each scaled to it as the fourth power (or within about 20% and as the square, for the pure crystal's). So near a sharp resonance it can be far from the rate at that very frequency. Mass and bonds interfere, so their separate parts don't add up to the whole. A resonance here is a frequency at which one scattering channel's phase shift rises through an odd multiple of π/2, where that channel scatters as strongly as it can. It may be sharp or very broad, and is counted only if the shift goes on by at least 0.1π before it falls back. The shifts are found with the crystal's spectrum smoothed over about 0.2% of its highest frequency, so a resonance that needs a sharper feature of that spectrum, such as a flat band's edge, isn't counted. In 200 tests on coarser grids of frequencies and wavevectors, 96% gave the same result within 3%. In the others the lowest resonance moved by up to 60%, or was found on only one grid.", "The pure crystal was relaxed in each method, at 0 K and with no thermal expansion. HSE06's was relaxed in r²SCAN with the hybrid's change in the forces and stress added, as found in a supercell of 64 atoms.", "Its harmonic force constants come from moving each atom by ±0.02 Å, in r²SCAN in a supercell of 216 atoms. HSE06's and PBEsol's are those, plus the method's own difference from r²SCAN in 64 atoms. Each supercell has one k-point, away from Γ, and a cutoff of 420 eV. The dipoles' long-range part has VASP's Born charges in PBEsol, and the electronic permittivity in r²SCAN from our DFT code. It's multiplied by 0.97 in HSE06 and 0.83 in PBEsol, as fitted to their distant force constants.", "Its third- and fourth-order constants were fitted to the forces in small, randomly shaken supercells, in r²SCAN and in PBEsol. HSE06 has no fit of its own. It takes r²SCAN's, with the third order multiplied by 1.06, the ratio of the two methods' cubic forces in one shaken supercell.", "The conductivity is the lattice's alone, with three-phonon, four-phonon and natural isotope scattering, and is a mean over directions unless one is named. Relaxation times were summed over a mesh of 29,791 wavevectors, except in the three lowest branches, which our own script summed over 6,000 distinct ones that crowd towards Γ. There the three- and four-phonon rates are interpolated, with the three-phonon ones near Γ calculated on meshes two and four times as fine. For longer waves than were calculated, both are taken to fall as the square of the frequency. What the full solution of the Boltzmann equation adds to the relaxation times' result was taken from a mesh of 9,261 wavevectors, and the tunnelling between branches was added."], "known_error": "This method missed our pass mark against measurements at 300 K. For 11 impurities that give few free carriers, r²SCAN's added thermal resistivity is typically off by a factor of 1.6, either way, where the mark was 1.5. The worst three are off by 2.5 to 3, and the conductivity itself typically by 22%. Of 21 pairs of their samples that differ clearly, 15 are in the right order. A twelfth impurity gave no result. It's much worse for dopants that give free carriers. For five in Si, 3C-SiC and GaN, the measured added resistivity is typically four times r²SCAN's, and can be far more, probably because the carriers' own scattering is left out. So these values aren't those of a crystal with that many free carriers. The change in the force constants is cut off beyond the nearest atoms, in every method alike. Against r²SCAN's own forces for a frozen sound wave, on ten dopants, that put the bonds' part of the scattering off by about 10% in the middle of the acoustic band, and by a typical factor of 1.5 (2.7 at worst) at the lowest frequencies tested, either way. Against published calculations of 12 defects, r²SCAN's added resistivity is within 40% for nine. For three shallow dopants it's about two to four times smaller than theirs, which we haven't explained."}, "results": {"r²SCAN": {"mean_conductivity_at_300_K_without_free_carriers_W_per_m_K": {"pure": 788, "1e17 per cm³": 784, "1e18 per cm³": 749, "1e19 per cm³": 578, "1e20 per cm³": 254, "1e21 per cm³": 76.6}, "defects_per_cm3_that_lower_it_by": {"a tenth": 2.4e+18, "half": 3.7e+19}, "with_1e20_defects_per_cm3": {"fall_at_300_K_percent": 68, "added_thermal_resistivity_at_300_K_m_K_per_kW": 2.7, "conductivity_at_300_K_with_part_of_the_scattering_W_per_m_K": {"the change of mass alone": 346, "the change of the bonds alone": 334}, "other_conductivities_W_per_m_K": {"at 200 K": {"pure": 1530, "with_defects": 368}, "at 400 K": {"pure": 588, "with_defects": 235}, "at 600 K": {"pure": 414, "with_defects": 211}, "with boundaries that limit free paths to 20 nm, at 300 K": {"pure": 67.5, "with_defects": 52.1}, "with boundaries that limit free paths to 100 nm, at 300 K": {"pure": 216, "with_defects": 113}, "with boundaries that limit free paths to 1000 nm, at 300 K": {"pure": 535, "with_defects": 172}}, "below_which_half_of_the_heat_is_carried_by_relaxation_times_at_300_K": {"frequency_THz": {"pure": 11}, "free_path_nm": {"pure": 270}}, "mean_scattering_rates_of_phonons_at_300_K_per_ns": {"3 THz": {"by_the_defects": 1.3, "by_their_mass_alone": 0.49, "by_their_bonds_alone": 0.42, "in_the_pure_crystal": 5.4}, "4 THz": {"by_the_defects": 12, "by_their_mass_alone": 1.9, "by_their_bonds_alone": 1.5, "in_the_pure_crystal": 9.0}, "6 THz": {"by_the_defects": 97, "by_their_mass_alone": 20, "by_their_bonds_alone": 10, "in_the_pure_crystal": 19}, "8 THz": {"by_the_defects": 280, "by_their_mass_alone": 240, "by_their_bonds_alone": 69, "in_the_pure_crystal": 27}, "12 THz": {"by_the_defects": 160, "by_their_mass_alone": 130, "by_their_bonds_alone": 240, "in_the_pure_crystal": 39}, "16 THz": {"by_the_defects": 150, "by_their_mass_alone": 66, "by_their_bonds_alone": 140, "in_the_pure_crystal": 69}}}, "lowest_resonance": {"frequency_THz": 4.9}, "the_guest's_neighbours": [{"to": "4 N", "distance_Å": 1.81, "stretching_constant_eV_per_Å2": 16.6}], "B's_neighbours_in_the_pure_crystal": [{"to": "4 N", "distance_Å": 1.56, "stretching_constant_eV_per_Å2": 9.3}], "principal_stiffnesses_against_moving_that_atom_alone_eV_per_Å2": {"Cu": [18.7, 30.8, 30.9], "B in the pure crystal": [33.1, 33.1, 33.1]}}, "HSE06": {"mean_conductivity_at_300_K_without_free_carriers_W_per_m_K": {"pure": 879, "1e17 per cm³": 872, "1e18 per cm³": 824, "1e19 per cm³": 605, "1e20 per cm³": 252, "1e21 per cm³": 75.6}, "defects_per_cm3_that_lower_it_by": {"a tenth": 1.8e+18, "half": 2.8e+19}, "with_1e20_defects_per_cm3": {"fall_at_300_K_percent": 71, "added_thermal_resistivity_at_300_K_m_K_per_kW": 2.8, "conductivity_at_300_K_with_part_of_the_scattering_W_per_m_K": {"the change of mass alone": 373, "the change of the bonds alone": 324}, "other_conductivities_W_per_m_K": {"at 200 K": {"pure": 1720, "with_defects": 363}, "at 400 K": {"pure": 651, "with_defects": 236}, "at 600 K": {"pure": 460, "with_defects": 217}, "with boundaries that limit free paths to 20 nm, at 300 K": {"pure": 69.4, "with_defects": 52.6}, "with boundaries that limit free paths to 100 nm, at 300 K": {"pure": 226, "with_defects": 111}, "with boundaries that limit free paths to 1000 nm, at 300 K": {"pure": 579, "with_defects": 165}}, "below_which_half_of_the_heat_is_carried_by_relaxation_times_at_300_K": {"frequency_THz": {"pure": 11}, "free_path_nm": {"pure": 310}}, "mean_scattering_rates_of_phonons_at_300_K_per_ns": {"3 THz": {"by_the_defects": 1.8, "by_their_mass_alone": 0.46, "by_their_bonds_alone": 0.85, "in_the_pure_crystal": 4.7}, "4 THz": {"by_the_defects": 18, "by_their_mass_alone": 1.8, "by_their_bonds_alone": 3.2, "in_the_pure_crystal": 8.4}, "6 THz": {"by_the_defects": 210, "by_their_mass_alone": 18, "by_their_bonds_alone": 30, "in_the_pure_crystal": 16}, "8 THz": {"by_the_defects": 250, "by_their_mass_alone": 210, "by_their_bonds_alone": 240, "in_the_pure_crystal": 23}, "12 THz": {"by_the_defects": 200, "by_their_mass_alone": 140, "by_their_bonds_alone": 210, "in_the_pure_crystal": 35}, "16 THz": {"by_the_defects": 160, "by_their_mass_alone": 68, "by_their_bonds_alone": 140, "in_the_pure_crystal": 65}}}, "lowest_resonance": {"frequency_THz": 4.8}, "the_guest's_neighbours": [{"to": "2 N", "distance_Å": 1.8, "stretching_constant_eV_per_Å2": 17.7}, {"to": "2 N", "distance_Å": 1.8, "stretching_constant_eV_per_Å2": 16.6}], "B's_neighbours_in_the_pure_crystal": [{"to": "4 N", "distance_Å": 1.56, "stretching_constant_eV_per_Å2": 10.5}], "principal_stiffnesses_against_moving_that_atom_alone_eV_per_Å2": {"Cu": [18.9, 31.4, 32.2], "B in the pure crystal": [34.8, 34.8, 34.8]}}, "PBEsol": {"no_result": "Relaxed in PBEsol, in the small supercell, its highest filled level lies only 0.06 eV below the lowest empty one of that spin. Its vibrations would then mix those levels, which force constants don't describe."}}, "agreement": "At 300 K, 1e20 of these defects per cm³ lower the mean conductivity by 68% in r²SCAN and 71% in HSE06. So the methods agree closely on the added resistivity, whose largest value is 1.06 times the smallest. Beside that of the B that it replaces, the guest's mean stiffness is 19% lower in r²SCAN and 21% lower in HSE06. In r²SCAN and HSE06 the changes of mass and of the bonds scatter about equally. The lowest resonance is at 4.9 THz in r²SCAN and 4.8 THz in HSE06.", "structure": {"host": {"cell_in_Å": {"r²SCAN": {"a": 3.613}, "HSE06": {"a": 3.597}, "PBEsol": {"a": 3.607}}, "sites_in_r²SCAN": [["B", "4a", 0.0, 0.0, 0.0], ["N", "4c", 0.25, 0.25, 0.25]], "starting_structure": "a measured one from the Crystallography Open Database"}, "the_guest's_place_in_r²SCAN_as_fractions_of_the_cell": [0.0, 0.999, 0.001], "nearby_atoms_in_r²SCAN_in_Å_from_the_guest_with_x_along_a_and_y_in_the_plane_of_a_and_b": [["Cu", 0.0, 0.0, 0.0], ["N", 1.02, 1.07, 1.05], ["N", -1.01, 1.06, -1.06], ["N", 1.02, -1.05, -1.07], ["N", -1.03, -1.06, 1.06], ["B", 1.81, 0.03, 1.83], ["B", 1.81, -1.83, -0.03], ["B", 1.81, 1.83, 0.03], ["B", -1.82, -1.83, 0.03], ["B", -1.81, 0.03, -1.83], ["B", 1.81, -0.03, -1.83], ["B", -1.81, 1.83, -0.03], ["B", -1.82, -0.03, 1.83], ["B", -0.03, -1.84, 1.84], ["B", 0.02, -1.84, -1.84], ["B", 0.02, 1.84, 1.84], ["B", -0.02, 1.84, -1.84]]}, "notes": {"on all the methods": ["These values are for this defect alone, spread at random, with no clusters or precipitates. The higher concentrations may be far more than the crystal can dissolve.", "A charged defect comes with free carriers or with other defects that balance its charge, and their own scattering is left out, as is any heat that carriers conduct. For a shallow dopant, the free carriers can scatter more than the dopant does.", "The charge's pull on the ions is included only within the supercell. In 16 tests in r²SCAN, carrying it on to 11 Å by Coulomb's law typically raised the added resistivity by about 10% (from −4 to +21%), so it's probably a little low here, unless other charges screen that pull. The rates at the lowest frequencies typically rose by half, and at most nearly threefold, while some others fell. In 56 more tests it moved the lowest resonance by over 10% in about a tenth, and at most by a factor of two.", "Scattering by the defect's spin, or by its hopping between equivalent distortions, is left out.", "Spin–orbit coupling is left out.", "In r²SCAN, the added resistivity at 1e20 per cm³ changes by 2% without the finest mesh of wavevectors, by relaxation times, and by 5% if the second neighbours' own force constants come from the strain alone.", "The pure crystal's own force constants and scattering rates were calculated once beforehand, in 86 core-hours, which the runs below leave out.", "VASP prints its BRMIX warning once in a charged cell's first, rough run, since that starts from neutral atoms' density. That one is harmless."]}, "run_times": ["r²SCAN relaxation in VASP, 3 runs (64 to 216 atoms): 686 to 2,137 s each on 32 vCPUs (AMD EPYC).", "r²SCAN relaxation in VASP (64 atoms): 213 s on 16 vCPUs (Intel Xeon).", "r²SCAN force constants in VASP (64 atoms): 8,081 s on 16 vCPUs (Intel Xeon).", "the change in the force constants, and the supercell's stability, 3 runs: 2 s each on 4 vCPUs (AMD EPYC, Intel Xeon).", "r²SCAN force constants in VASP, 4 runs (216 atoms): 1,468 to 2,382 s each on 32 vCPUs (AMD EPYC, Intel Xeon).", "the T-matrix, and the Boltzmann equation in phono3py, 2 runs: 262 to 278 s each on 16 vCPUs (AMD EPYC, Intel Xeon).", "the scattering's phase shifts, for any resonances, 2 runs: 79 to 81 s each on 16 vCPUs (Intel Xeon).", "HSE06 relaxation in VASP (64 atoms): 409 s on 16 vCPUs (Intel Xeon).", "HSE06 single point, with the orbitals' phases, in VASP (64 atoms): 231 s on 16 vCPUs (Intel Xeon).", "HSE06 force constants in VASP (64 atoms): 16,025 s on 16 vCPUs (Intel Xeon).", "PBEsol relaxation in VASP (64 atoms): 352 s on 16 vCPUs (Intel Xeon)."]}